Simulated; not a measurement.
{"formula": "Li2O2", "space_group": "P-62m", "property": "electric field gradients and quadrupole couplings", "method": {"name": "r²SCAN", "program": "dft", "known_error": "In our tests on 74 crystals, 83 quadrupole couplings of various elements lay typically 10% from the measured ones, and within 25% four times in five, though small ones can be far off."}, "notes": ["The gradients are for atoms at rest. Vzz is the tensor's principal value of largest size. A coupling is the size of eQVzz/h, for the isotope's tabulated quadrupole moment Q (Stone, IAEA, INDC(NDS)-0833, 2021). A site's number counts its element's sites in the structure's order.", "The remaining notes are on the crystal's structure and ground state.", "The gap in r²SCAN is typically 20 to 30% too narrow, by our tests."], "caution": "The crystal's structure or ground state is in some doubt; see the notes after the results.", "values": {"sites": {"Li1": {"Vzz_1e21_V_per_m2": -0.085, "asymmetry": 0.05, "Vzz_axis": "along c", "isotope": "7Li", "quadrupole_coupling_size_MHz": 0.082, "highest_NQR_line_MHz": 0.041}, "Li2": {"Vzz_1e21_V_per_m2": -0.086, "asymmetry": 0.23, "Vzz_axis": "along c", "isotope": "7Li", "quadrupole_coupling_size_MHz": 0.083, "highest_NQR_line_MHz": 0.042}, "O1": {"Vzz_1e21_V_per_m2": 30.7, "asymmetry": 0.0, "isotope": "17O", "quadrupole_coupling_size_MHz": 19.0, "highest_NQR_line_MHz": 5.69}, "O2": {"Vzz_1e21_V_per_m2": 30.8, "asymmetry": 0.0, "isotope": "17O", "quadrupole_coupling_size_MHz": 19.0, "highest_NQR_line_MHz": 5.71}}}, "structure": {"cell": {"a": 5.306, "c": 3.953}, "sites": [["Li", "3f", 0.311, 0, 0], ["Li", "3g", 0.6449, 0, 0.5], ["O", "2e", 0, 0, 0.3097], ["O", "4h", "1/3", "2/3", 0.1917]], "relaxed_in": "r²SCAN", "starting_structure": "a guess, made by putting other elements into another crystal's structure, and relaxing or resizing it with learned potentials"}, "ground_state": {"method": "r²SCAN", "program": "dft", "energy_above_hull_meV_per_atom": 14, "magnetic_order": "none"}, "notes_on_the_results": {"notes": ["The remaining notes are on the crystal's structure and ground state.", "The crystal lies 14 meV per atom above another structure of this formula, one from the Materials Project in space group P6_3/mmc."]}, "run_times": {"this_property": ["r²SCAN single point with electric field gradients (12 atoms, 490 k-points): 5 s on 4 vCPUs (AMD EPYC)."]}}